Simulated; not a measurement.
{"what": "Modifying a surface, as before an etch: added S, on bare Cu(111)", "coverage": "3 S atoms in the cell, which is 4.6 per nm², or 1/4 for each (1×1) cell of the unreconstructed face", "series": "The coverage changes, through 1, 3, 4, 6, 9 and 12 in the cell.", "method": "Plane-wave PAW DFT in our DFT code, with a smooth cutoff centred on 570 eV, a shifted 4×4 mesh, a dipole correction, and Gaussian smearing of 0.2 eV, extrapolated to zero. Slabs and gases were relaxed in r²SCAN+rVV10. RPBE and rev-vdW-DF2 are single points on the r²SCAN+rVV10 structures and lattice, and of those only rev-vdW-DF2 has dispersion. The cell keeps the untreated lattice, so a modified layer can be strained. Energies have no zero-point, thermal or spin–orbit terms, and none is a barrier. Each slab's energy had a search for lower electronic states, spin-polarised ones included. Each gas is the lowest of a few shapes, in each functional's own lowest spin, which needn't be the measured ground state.", "starting_surface": "Cu₆₀, over 65.9 Å². The slab was cut from the bulk crystal, with 5 atomic layers. The lowest 2 are held at the bulk's places.", "search": "Basin hopping with short anneals, on the learned potentials PET-MAD-XS and PET-MAD-S (1.6), which have no spin, tried 7,680 structures, with the added atoms on the surface, in its bonds and beneath it. The lowest structures with other added elements were also tried here, first on a learned potential. The surface's own atoms could move, but none was added or lost. A structure didn't count if a molecule had come off, if two like added atoms had bonded, if one lay among the held atoms, or if it stood over 6 Å above the starting top. DFT calculated 16 of them and relaxed 2, with PET-MAD-S choosing the optimiser's steps. DFT ranked them without spin, apart from the few that had a search for lower states, and then tried 5 of the others again with spin. The lowest in this cell needn't be the real surface's form, nor one that it can reach.", "known_errors": "This kind's check against measurements passed for structures, and missed for energies and levels. In r²SCAN+rVV10, 25 bond lengths of adatoms on metals, Si and Ge were off by a mean 1.3% (0.03 Å), and the commonest site was right in all 30 layers, though for I on Ni(100) the lowest structure was a rebuilt one, and not the measured overlayer. It overbound H, O, Cl and I on metals by a mean 12% of the bond to the free atom (0.41 eV in 14 cases, against a mark of 8%), and by 28% in the four with a halogen. On those 14, rev-vdW-DF2 erred by 12% and RPBE by 5%. They take the lowest calculated coverage, which can be below the measured one. In r²SCAN+rVV10, eight changes of a work function, ionisation energy or electron affinity were off by a mean 38% (0.51 eV, against a mark of 25%), and 11 of 12 measured signs were right. The largest error was 87% (2.6 eV), for O on diamond, where the search found a rebuilt layer that the real surface needn't have. Against nine measured enthalpies of reactions among main-group gases, the bare electronic energies were off by a mean 2% (0.16 eV) in r²SCAN+rVV10, 8% in RPBE, 5% in rev-vdW-DF2 and 2% in HSE06. Against four of tungsten's fluorides, which also lack spin–orbit coupling, r²SCAN+rVV10 overbound by a mean 7% (0.9 eV). Removal energies haven't been checked against measurements, and aren't etch rates. They can jump by several eV between coverages, with how well the hole heals. Of about 1,600 whose remaining atoms another calculation also reached, a fifth were over 10% lower with the rest in its lowest known form. RPBE's removal energies can be far below the others'. In one test each on Si, TiN and HfO₂, relaxing the slabs in RPBE at its own volume raised them by 1, 5 and 19% (up to 0.65 eV), which closed under a fifth of that difference. A second search, twice as hard and from another seed, ended over 0.05 eV a cell above or below the first in 3 of 78 plain overlayers, and in 33 of 76 rebuilt layers. Those 33 differed by a median 3% of the mean reaction energy (0.04 eV), and four by over 10%. On the same structures and one k-point, VASP differed from our DFT code by a mean 0.7% in both 173 reaction energies (0.01 eV) and 100 removal energies (0.03 eV).", "lowest_structure_in_r²SCAN+rVV10": "The added atoms lie on the surface, and break none of its back bonds.", "reaction_energies_eV (negative is downhill)": [{"reaction": "1/2 S₂(g) → S(surface)", "mean_from_the_starting_surface": {"r²SCAN+rVV10": -2.28, "RPBE": -1.47, "rev-vdW-DF2": -1.98}, "methods_on_its_sign": "they agree", "mean_from_1_to_3_in_the_cell": {"r²SCAN+rVV10": -2.27, "RPBE": -1.47, "rev-vdW-DF2": -1.98}}, {"reaction": "S(g) → S(surface)", "mean_from_the_starting_surface": {"r²SCAN+rVV10": -4.7, "RPBE": -3.82, "rev-vdW-DF2": -4.44}, "methods_on_its_sign": "they agree"}, {"reaction": "H₂S(g) → S(surface) + H₂(g)", "mean_from_the_starting_surface": {"r²SCAN+rVV10": -1.46, "RPBE": -0.71, "rev-vdW-DF2": -1.21}, "methods_on_its_sign": "they agree"}], "taking_off_an_atom": {"about": "The energy to take one atom of the surface into the gas, alone or with ligands from within 5 Å. PET-MAD-S ranked up to 12 unlike atoms that have enough within that reach, mostly with only their own and the nearest others, and DFT relaxed what the easiest of those left behind. That had no further search, so each value is an upper bound on its reaction's energy in this cell. A lone atom was taken from a modified site. Bonds and moves are net changes, since a like atom can drop into the hole. Only these products were tried.", "from_this_surface": [{"leaves_as": "Cu(g)", "its_unpaired_electrons_in_r²SCAN+rVV10": 1, "energy_eV": {"r²SCAN+rVV10": 4.72, "RPBE": 3.47, "rev-vdW-DF2": 4.06}, "methods_on_the_sign": "they agree", "bonds_cut": {"Cu–Cu": 9, "Cu–S": 1}, "net_bonds_gained_by_the_rest": {"Cu–S": 2}, "atoms_tried": 1, "largest_move_of_the_rest_Å": 1.66}], "from_the_starting_surface": [{"leaves_as": "Cu(g)", "its_unpaired_electrons_in_r²SCAN+rVV10": 1, "energy_eV": {"r²SCAN+rVV10": 5.08, "RPBE": 3.77, "rev-vdW-DF2": 4.41}, "methods_on_the_sign": "they agree", "bonds_cut": {"Cu–Cu": 9}, "atoms_tried": 1, "largest_move_of_the_rest_Å": 0.04}]}, "the_modified_layer": {"about": "All in r²SCAN+rVV10, as means over each group. For the surface's own atoms, two numbers are the values before and after the modification. Bonds are judged by distance. A back bond joins two of the starting surface's atoms, other than H and terminal groups, and counts as broken once it's 25% longer or another atom has gone into it. ICOHP (more negative for a stronger covalent bond, and not a bond energy) and the bond order ICOBI come from our DFT code's own, still provisional projection, and compare only between bonds of the same elements. Bader's charges are left out where their basins are in doubt. Löwdin's depend on the projection, and show only trends.", "added_atoms": [{"atoms": "3 S, bonded to 3 Cu, in an fcc hollow", "height_over_those_Å": 1.61, "Bader_charge_e": -0.59, "Löwdin_charge_e": -0.66, "S–Cu": {"length_Å": 2.197, "ICOHP_eV": -2.39, "ICOBI": 0.36}}], "lowest_and_highest_added_atom_over_the_starting_top_Å": [1.64, 1.64], "mean_distance_to_the_nearest_like_added_atom_Å": {"S": 5.03}, "the_surface's_atoms": [{"atoms": "9 Cu, bonded to 1 S of the added atoms", "rise_Å": 0.03, "Bader_charge_e": [-0.03, 0.15], "change_of_Löwdin_charge_e": 0.21, "back_bonds_an_atom": {"before": 9.0, "kept": 9.0}, "kept_back_bonds": {"to": "Cu", "length_Å": [2.513, 2.52], "ICOHP_eV": [-0.86, -0.77], "ICOBI": [0.123, 0.105]}}], "broken_back_bonds_in_the_cell": 0}, "levels_eV": {"work_function_before_and_after": {"r²SCAN+rVV10": [4.95, 5.65], "RPBE": [4.66, 5.37], "rev-vdW-DF2": [5.06, 5.66]}, "its_change": {"r²SCAN+rVV10": 0.7, "RPBE": 0.71, "rev-vdW-DF2": 0.6}}, "other_structures": {"others_that_r²SCAN+rVV10_relaxed_to_within_0.01_to_0.2_eV_a_cell": 1, "some_with_other_sites_or_bonds (which needn't be the next lowest)": [{"r²SCAN+rVV10_energy_above_this_one_eV_a_cell": 0.08, "added_atoms": "3 S bonded to 3 Cu. Broken bonds of the surface's own: 12. New ones: 12."}]}, "structure": {"about": "Relaxed in r²SCAN+rVV10, in Cartesian Å, and without its 36 deepest atoms.", "cell": [[8.721, 0.0, 0.0], [-4.36, 7.553, 0.0], [0.0, 0.0, 28.0]], "added": ["S 4.35 5.02 11.84", "S -0.01 2.50 11.84", "S -0.01 7.54 11.84"], "others": ["Cu 1.49 7.54 10.23", "Cu -2.87 5.03 10.23", "Cu -0.75 3.80 10.23", "Cu 3.61 6.32 10.23", "Cu 3.61 1.28 10.23", "Cu 1.49 2.51 10.23", "Cu 7.97 1.22 10.22", "Cu -0.75 6.25 10.22", "Cu 3.61 3.73 10.22", "Cu -2.91 7.55 10.17", "Cu 1.45 5.03 10.17", "Cu 5.81 2.51 10.17", "Cu -1.46 5.03 8.19", "Cu 2.90 7.54 8.19", "Cu 2.90 2.51 8.19", "Cu 5.08 6.29 8.15", "Cu 0.72 3.77 8.15", "Cu 5.08 1.25 8.15", "Cu 0.72 1.25 8.15", "Cu -1.46 7.54 8.15", "Cu 0.72 6.28 8.15", "Cu 2.90 5.03 8.15", "Cu 7.26 2.51 8.15", "Cu 5.08 3.77 8.15"]}, "run_times": ["r²SCAN+rVV10 relaxation of the starting surface in our DFT code, with other functionals' single points (60 atoms): 831 s on 16 vCPUs (AMD EPYC).", "r²SCAN+rVV10 relaxations of a gas in our DFT code, with other functionals' single points, 5 runs (1 to 3 atoms): 29 to 671 s each on 8 vCPUs (AMD EPYC).", "relaxations with the treatment undone, on the learned potential PET-MAD-S (1.6): 22 s on 32 vCPUs (AMD EPYC 9755).", "r²SCAN+rVV10 relaxations of the surfaces that products leave behind, in our DFT code, with other functionals' single points, 2 runs (59 to 62 atoms): 465 to 4,400 s each on 32 vCPUs (AMD EPYC, Intel Xeon).", "basin hopping on the learned potentials PET-MAD-XS and PET-MAD-S (1.6), 2 runs (63 atoms): 558 to 600 s each on 16 vCPUs (Intel Xeon).", "r²SCAN+rVV10 relaxations of a coverage's candidates in our DFT code, with other functionals' single points, 2 runs (63 atoms): 1,739 to 3,183 s each on 32 vCPUs (Intel Xeon).", "relaxations with a learned potential, and not DFT (63 atoms): 1 s on one shared H100."]}